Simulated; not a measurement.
{"formula": "Ba2ScPd3Sb4", "space_group": "P-4m2", "property": "electric field gradients and quadrupole couplings", "method": {"name": "r²SCAN+rVV10", "program": "our DFT code", "known_error": "In our tests on 74 crystals, 83 quadrupole couplings of various elements lay typically 10% from the measured ones, and within 25% four times in five, though small ones can be far off."}, "notes": ["The gradients are for atoms at rest. Vzz is the tensor's principal value of largest size. A coupling is the size of eQVzz/h, for the isotope's tabulated quadrupole moment Q (Stone, IAEA, INDC(NDS)-0833, 2021). A site's number counts its element's sites in the structure's order.", "Spin–orbit coupling is left out, which can move the gradients at and beside Sb. In our tests it moved some heavy elements' by next to nothing, and Bi's in Bi₂Se₃ by over half."], "caution": "Some of these results are doubtful; see the notes after them.", "structure": {"cell": {"a": 4.709, "c": 11.412}, "sites": [["Ba", "2g", 0, 0.5, 0.2597], ["Sc", "1a", 0, 0, 0], ["Pd", "1b", 0.5, 0.5, 0], ["Pd", "2g", 0, 0.5, 0.6172], ["Sb", "1c", 0.5, 0.5, 0.5], ["Sb", "1d", 0, 0, 0.5], ["Sb", "2g", 0, 0.5, 0.8604]], "relaxed_in": "r²SCAN+rVV10", "starting_structure": "a calculated one from the Alexandria database"}, "values": {"sites": {"Ba": {"Vzz_1e21_V_per_m2": 3.39, "asymmetry": 0.04, "isotope": "137Ba", "quadrupole_coupling_size_MHz": 19.3, "highest_NQR_line_MHz": 9.68}, "Sc": {"Vzz_1e21_V_per_m2": 0.91, "asymmetry": 0.0, "isotope": "45Sc", "quadrupole_coupling_size_MHz": 4.86, "highest_NQR_line_MHz": 1.04}, "Pd1": {"Vzz_1e21_V_per_m2": 0.21, "asymmetry": 0.0, "isotope": "105Pd", "quadrupole_coupling_size_MHz": 3.34, "highest_NQR_line_MHz": 1.0}, "Pd2": {"Vzz_1e21_V_per_m2": -3.8, "asymmetry": 0.04, "isotope": "105Pd", "quadrupole_coupling_size_MHz": 60.7, "highest_NQR_line_MHz": 18.2}, "Sb1": {"Vzz_1e21_V_per_m2": -25.8, "asymmetry": 0.0, "Vzz_axis": "along c", "isotope": "121Sb", "quadrupole_coupling_size_MHz": 339, "highest_NQR_line_MHz": 102}, "Sb2": {"Vzz_1e21_V_per_m2": -25.4, "asymmetry": 0.0, "Vzz_axis": "along c", "isotope": "121Sb", "quadrupole_coupling_size_MHz": 333, "highest_NQR_line_MHz": 100}, "Sb3": {"Vzz_1e21_V_per_m2": -17.1, "asymmetry": 0.16, "Vzz_axis": "at right angles to c", "isotope": "121Sb", "quadrupole_coupling_size_MHz": 225, "highest_NQR_line_MHz": 67.0}}}, "ground_state": {"method": "r²SCAN+rVV10", "program": "our DFT code", "energy_above_hull_meV_per_atom": 55, "magnetic_order": "none"}, "notes_on_the_results": {"notes": ["By Löwdin's projections, Sb1's p orbital along the axis of Vzz holds 1.29 electrons, and the two across it 1.03 each on average; Sb2's p orbital along the axis of Vzz holds 1.29 electrons, and the two across it 1.03 each on average; Sb3's p orbital along the axis of Vzz holds 1.35 electrons, and the two across it 1.26 each on average. These counts move charge from anions to cations, so they compare only between sites with like neighbours, and to about 0.03 electron. In our tests such counts followed large changes of a gradient, but not always those of about 10%.", "The gradient at Pd1 and Pd2 is what is left of large parts that cancel. In our repeats of gradients over 0.3 × 10²¹ V/m² that passed our other checks, our DFT code's and VASP's sizes differed by over a quarter at 3 of 36 sites of Pd and 12 of 55 of Pt.", "At Ba, Sc, Pd1 and Pd2, a coarser mesh of k-points may change the gradient by up to a quarter, or by 0.04 × 10²¹ V/m² where it is small."]}, "run_times": {"this_property": ["Our DFT code, r²SCAN+rVV10 single point with electric field gradients, 2 runs (10 atoms): 20 s (726 k-points) and 35 s (1,568 k-points) on 16 vCPUs (AMD EPYC).", "Our DFT code, r²SCAN+rVV10 single point (10 atoms, 384 k-points): 69 s on 4 vCPUs (AMD EPYC).", "Together these used 19 vCPU-minutes."]}}